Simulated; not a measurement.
{"series": "AlN with n Zn on cation sites and n Zr on cation sites, in a cell of 48 formula units, as a film at 0% strain", "what_changes": "the number n", "about": "These values are gathered from the members' own records, and the series may have further members that aren't given here. A pair of members is compared in the methods that have both. The methods disagree on it if two put it in opposite orders, each by more than any stated margin, and it's otherwise too close to tell if one is within that margin. Signs are counted likewise. A percentage is null where the mean size is within the margin. Agreement between methods doesn't show that they're right.", "quantities": [{"quantity": "the wurtzite phase's gap, in eV", "methods_and_checks": ["DFT, from structures that the learned potential PET-MAD proposed. Each semilocal functional has its own relaxations, and any other method is a single point on those of r²SCAN+rVV10. A film is a bulk cell, strained from its own composition's stress-free wurtzite phase. The gap counts a defect's level. The nearest checks against measurements follow. The HSE06 gap, against AlScN, AlBN, AlYN and ZnMgO films: 12% off on 13 values (mark 10%); the changes are 39% off; 7 of 8 go the right way. This missed our marks."], "members": [{"member": "n = 0 (Al48N48)", "r²SCAN+rVV10": 4.89, "r²SCAN": 4.9, "PBEsol": 4.11, "LDA": 4.42, "HSE06": 5.63, "G₀W₀@r²SCAN": 6.42}, {"member": "n = 4 (Al40Zn4Zr4N48)", "r²SCAN+rVV10": 2.7, "r²SCAN": 2.72, "PBEsol": 2.34, "LDA": 2.32, "HSE06": 3.53}, {"member": "n = 8 (Al32Zn8Zr8N48)", "r²SCAN+rVV10": 2.16, "r²SCAN": 2.18, "PBEsol": 1.83, "LDA": 1.78, "HSE06": 2.98}], "agreement": {"margin": 0.03, "all methods": {"on_each_member's_sign": {"agree": 3, "disagree": 0}, "on_each_pair's_order": {"agree": 3, "disagree": 0}}, "r²SCAN against r²SCAN+rVV10": {"on_each_member's_sign": {"agree": 3, "disagree": 0}, "on_each_pair's_order": {"agree": 3, "disagree": 0}, "mean_difference": 0.0167, "mean_absolute_difference_as_percent_of_the_mean_size": 0.5, "mean_absolute_difference_in_changes_between_members_as_percent_of_their_mean_size": 0.4}, "PBEsol against r²SCAN+rVV10": {"on_each_member's_sign": {"agree": 3, "disagree": 0}, "on_each_pair's_order": {"agree": 3, "disagree": 0}, "mean_difference": -0.49, "mean_absolute_difference_as_percent_of_the_mean_size": 15.1, "mean_absolute_difference_in_changes_between_members_as_percent_of_their_mean_size": 16.5}, "LDA against r²SCAN+rVV10": {"on_each_member's_sign": {"agree": 3, "disagree": 0}, "on_each_pair's_order": {"agree": 3, "disagree": 0}, "mean_difference": -0.41, "mean_absolute_difference_as_percent_of_the_mean_size": 12.6, "mean_absolute_difference_in_changes_between_members_as_percent_of_their_mean_size": 3.3}, "HSE06 against r²SCAN+rVV10": {"on_each_member's_sign": {"agree": 3, "disagree": 0}, "on_each_pair's_order": {"agree": 3, "disagree": 0}, "mean_difference": 0.797, "mean_absolute_difference_as_percent_of_the_mean_size": 24.5, "mean_absolute_difference_in_changes_between_members_as_percent_of_their_mean_size": 3.3}}}, {"quantity": "the barrier to uniform reversal by the layered hexagonal structure, in meV per formula unit", "methods_and_checks": ["DFT, from structures that the learned potential PET-MAD proposed. Each semilocal functional has its own relaxations, and any other method is a single point on those of r²SCAN+rVV10. A film is a bulk cell, strained from its own composition's stress-free wurtzite phase. A barrier is its top over the starting state, so it leaves out the larger climb from any lower structure on the way. Barriers have no measured values. The nearest checks against measurements follow, for r²SCAN+rVV10. The steepest slope of a uniform reversal's energy against its polarisation, in stress-free cells, against alloy films' coercive fields: 4.0 times as large on 9 values (mark 50%). This missed our marks. In clamped AlScN it's 6 times. Films switch by nuclei and moving walls. That slope's relative changes, against those of coercive fields: the changes are 39% off; 12 of 14 go the right way. This met our marks."], "members": [{"member": "n = 0 (Al48N48)", "r²SCAN+rVV10": 434.9, "r²SCAN": 440.3, "PBEsol": 397.0, "LDA": 405.3, "HSE06": 431.1, "RPA@r²SCAN": 435.8}, {"member": "n = 4 (Al40Zn4Zr4N48)", "r²SCAN+rVV10": 358.0, "r²SCAN": 362.3, "PBEsol": 321.6, "LDA": 329.1, "HSE06": 353.6}, {"member": "n = 8 (Al32Zn8Zr8N48)", "r²SCAN+rVV10": 313.2, "r²SCAN": 317.7, "PBEsol": 277.3, "LDA": 283.7, "HSE06": 311.1}], "agreement": {"margin": 2.0, "all methods": {"on_each_member's_sign": {"agree": 3, "disagree": 0}, "on_each_pair's_order": {"agree": 3, "disagree": 0}}, "r²SCAN against r²SCAN+rVV10": {"on_each_member's_sign": {"agree": 3, "disagree": 0}, "on_each_pair's_order": {"agree": 3, "disagree": 0}, "mean_difference": 4.73, "mean_absolute_difference_as_percent_of_the_mean_size": 1.3, "mean_absolute_difference_in_changes_between_members_as_percent_of_their_mean_size": 0.9}, "PBEsol against r²SCAN+rVV10": {"on_each_member's_sign": {"agree": 3, "disagree": 0}, "on_each_pair's_order": {"agree": 3, "disagree": 0}, "mean_difference": -36.7, "mean_absolute_difference_as_percent_of_the_mean_size": 10.0, "mean_absolute_difference_in_changes_between_members_as_percent_of_their_mean_size": 1.6}, "LDA against r²SCAN+rVV10": {"on_each_member's_sign": {"agree": 3, "disagree": 0}, "on_each_pair's_order": {"agree": 3, "disagree": 0}, "mean_difference": -29.3, "mean_absolute_difference_as_percent_of_the_mean_size": 8.0, "mean_absolute_difference_in_changes_between_members_as_percent_of_their_mean_size": 0.6}, "HSE06 against r²SCAN+rVV10": {"on_each_member's_sign": {"agree": 3, "disagree": 0}, "on_each_pair's_order": {"agree": 3, "disagree": 0}, "mean_difference": -3.43, "mean_absolute_difference_as_percent_of_the_mean_size": 0.9, "mean_absolute_difference_in_changes_between_members_as_percent_of_their_mean_size": 1.9}}}, {"quantity": "the barrier on the lowest free path found, in meV per formula unit", "methods_and_checks": ["DFT, from structures that the learned potential PET-MAD proposed. Each semilocal functional has its own relaxations, and any other method is a single point on those of r²SCAN+rVV10. A film is a bulk cell, strained from its own composition's stress-free wurtzite phase. A barrier is its top over the starting state, so it leaves out the larger climb from any lower structure on the way. On a free path the rows of atoms needn't reverse in step, so its barrier depends on the cell's size. The main method is r²SCAN+rVV10. The other methods have only the saddle that is highest in the main one. Barriers have no measured values. The nearest checks against measurements follow, for r²SCAN+rVV10. The steepest slope of a uniform reversal's energy against its polarisation, in stress-free cells, against alloy films' coercive fields: 4.0 times as large on 9 values (mark 50%). This missed our marks. In clamped AlScN it's 6 times. Films switch by nuclei and moving walls. That slope's relative changes, against those of coercive fields: the changes are 39% off; 12 of 14 go the right way. This met our marks."], "members": [{"member": "n = 0 (Al48N48)", "r²SCAN+rVV10": 95.9, "r²SCAN": 92.2, "PBEsol": 93.6, "LDA": 97.3, "HSE06": 93.0}, {"member": "n = 4 (Al40Zn4Zr4N48)", "r²SCAN+rVV10": 87.2, "r²SCAN": 83.5, "PBEsol": 85.7, "LDA": 88.8, "HSE06": 84.2}, {"member": "n = 8 (Al32Zn8Zr8N48)", "r²SCAN+rVV10": 73.3, "r²SCAN": 71.1, "PBEsol": 68.9, "LDA": 70.5, "HSE06": 71.1}], "agreement": {"margin": 2.0, "all methods": {"on_each_member's_sign": {"agree": 3, "disagree": 0}, "on_each_pair's_order": {"agree": 3, "disagree": 0}}, "r²SCAN against r²SCAN+rVV10": {"on_each_member's_sign": {"agree": 3, "disagree": 0}, "on_each_pair's_order": {"agree": 3, "disagree": 0}, "mean_difference": -3.2, "mean_absolute_difference_as_percent_of_the_mean_size": 3.7, "mean_absolute_difference_in_changes_between_members_as_percent_of_their_mean_size": 6.6}, "PBEsol against r²SCAN+rVV10": {"on_each_member's_sign": {"agree": 3, "disagree": 0}, "on_each_pair's_order": {"agree": 3, "disagree": 0}, "mean_difference": -2.73, "mean_absolute_difference_as_percent_of_the_mean_size": 3.2, "mean_absolute_difference_in_changes_between_members_as_percent_of_their_mean_size": 12.8}, "LDA against r²SCAN+rVV10": {"on_each_member's_sign": {"agree": 3, "disagree": 0}, "on_each_pair's_order": {"agree": 3, "disagree": 0}, "mean_difference": 0.0667, "mean_absolute_difference_as_percent_of_the_mean_size": 2.3, "mean_absolute_difference_in_changes_between_members_as_percent_of_their_mean_size": 19.5}, "HSE06 against r²SCAN+rVV10": {"on_each_member's_sign": {"agree": 3, "disagree": 0}, "on_each_pair's_order": {"agree": 3, "disagree": 0}, "mean_difference": -2.7, "mean_absolute_difference_as_percent_of_the_mean_size": 3.2, "mean_absolute_difference_in_changes_between_members_as_percent_of_their_mean_size": 3.5}}}, {"quantity": "the polarisation that reverses by the layered hexagonal structure, in μC/cm²", "methods_and_checks": ["DFT, from structures that the learned potential PET-MAD proposed. Each semilocal functional has its own relaxations, and any other method is a single point on those of r²SCAN+rVV10. A film is a bulk cell, strained from its own composition's stress-free wurtzite phase. The nearest checks against measurements follow, for r²SCAN+rVV10. The polarisation, against the remanent one of AlScN, AlBN, AlYN, AlGdN, GaScN and ZnMgO films: 7% off on 15 values (mark 10%); the changes are 37% off; 6 of 6 go the right way. This met our marks."], "members": [{"member": "n = 0 (Al48N48)", "r²SCAN+rVV10": 134.9, "r²SCAN": 134.7, "PBEsol": 133.8, "LDA": 136.0}, {"member": "n = 4 (Al40Zn4Zr4N48)", "r²SCAN+rVV10": 125.2, "r²SCAN": 125.0, "PBEsol": 124.0, "LDA": 125.8}, {"member": "n = 8 (Al32Zn8Zr8N48)", "r²SCAN+rVV10": 119.0, "r²SCAN": 119.0, "PBEsol": 117.8, "LDA": 119.2}], "agreement": {"margin": 0.3, "all methods": {"on_each_member's_sign": {"agree": 3, "disagree": 0}, "on_each_pair's_order": {"agree": 3, "disagree": 0}}, "r²SCAN against r²SCAN+rVV10": {"on_each_member's_sign": {"agree": 3, "disagree": 0}, "on_each_pair's_order": {"agree": 3, "disagree": 0}, "mean_difference": -0.133, "mean_absolute_difference_as_percent_of_the_mean_size": 0.1, "mean_absolute_difference_in_changes_between_members_as_percent_of_their_mean_size": 1.3}, "PBEsol against r²SCAN+rVV10": {"on_each_member's_sign": {"agree": 3, "disagree": 0}, "on_each_pair's_order": {"agree": 3, "disagree": 0}, "mean_difference": -1.17, "mean_absolute_difference_as_percent_of_the_mean_size": 0.9, "mean_absolute_difference_in_changes_between_members_as_percent_of_their_mean_size": 0.6}, "LDA against r²SCAN+rVV10": {"on_each_member's_sign": {"agree": 3, "disagree": 0}, "on_each_pair's_order": {"agree": 3, "disagree": 0}, "mean_difference": 0.633, "mean_absolute_difference_as_percent_of_the_mean_size": 0.5, "mean_absolute_difference_in_changes_between_members_as_percent_of_their_mean_size": 5.7}}}]}